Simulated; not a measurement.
{"formula": "BiCuSnTe3", "space_group": "P2_1/m", "property": "Bader charges", "method": {"name": "r²SCAN+rVV10, with Bader's analysis of the density", "program": "our DFT code", "known_error": "In our tests on over 100 crystals, our DFT code's and VASP's mean charges of an element differed by 0.01 e in the median, and by about 0.3 e at most, in perchlorates, where our DFT code's match a calculation with all the electrons."}, "notes": ["Sites are numbered by element in the order of the structure's list, and are given only where an element's atoms differ by 0.05 e or more.", "A Bader charge is not an oxidation state: in a salt it's usually smaller, and in an alloy it also counts how the atoms share the space.", "Our own script averages the atoms' charges, and gives any maximum of the density on a bond between two like atoms of a non-metal or metalloid to those atoms.", "Electrons between the atoms, as in an electride, count as an atom's unless the density has a maximum there.", "The values leave out spin–orbit coupling.", "The remaining notes are on the crystal's structure and ground state.", "r²SCAN+rVV10 puts Cu's and Ag's filled d levels too high, so such a compound's gap is typically 0.6 to 1.1 eV too narrow, and can close."], "values": {"mean_charges_e": {"Bi": 0.75, "Cu": 0.17, "Sn": 0.69, "Te": -0.54}, "charges_of_unlike_sites_e": {"Te1": -0.56, "Te2": -0.42, "Te3": -0.62}, "mean_basin_volumes_Å3": {"Bi": 26.8, "Cu": 15.6, "Sn": 26.4, "Te": 38.0}}, "structure": {"cell": {"a": 9.102, "b": 4.321, "c": 9.613, "beta": 103.94}, "sites": [["Bi", "2e", 0.1595, 0.25, 0.1647], ["Cu", "2e", 0.5697, 0.25, 0.5161], ["Sn", "2e", 0.6647, 0.25, 0.1851], ["Te", "2e", 0.0753, 0.25, 0.815], ["Te", "2e", 0.2757, 0.25, 0.4875], ["Te", "2e", 0.5902, 0.25, 0.8613]], "relaxed_in": "r²SCAN+rVV10", "starting_structure": "a calculated one from the Alexandria database"}, "ground_state": {"method": "r²SCAN+rVV10", "program": "our DFT code", "energy_above_hull_meV_per_atom": 70, "magnetic_order": "none"}, "run_times": {"this_property": ["Our DFT code, r²SCAN+rVV10 single point with Bader charges (12 atoms, 240 k-points): 31 s on 16 vCPUs (AMD EPYC)."]}}